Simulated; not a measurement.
{"formula": "ZrNi5Zn7", "space_group": "Imm2", "property": "electric field gradients and quadrupole couplings", "method": {"name": "r²SCAN", "program": "our DFT code", "known_error": "In our tests on 74 crystals, 83 quadrupole couplings of various elements lay typically 10% from the measured ones, and within 25% four times in five, though small ones can be far off."}, "notes": ["The gradients are for atoms at rest. Vzz is the tensor's principal value of largest size. A coupling is the size of eQVzz/h, for the isotope's tabulated quadrupole moment Q (Stone, IAEA, INDC(NDS)-0833, 2021). A site's number counts its element's sites in the structure's order."], "caution": "Some of these results are doubtful; see the notes after them.", "values": {"sites": {"Zr": {"Vzz_1e21_V_per_m2": 3.07, "asymmetry": 0.51, "isotope": "91Zr", "quadrupole_coupling_size_MHz": 13.1, "highest_NQR_line_MHz": 3.75}, "Ni1": {"Vzz_1e21_V_per_m2": -3.61, "asymmetry": 0.43, "isotope": "61Ni", "quadrupole_coupling_size_MHz": 14.2, "highest_NQR_line_MHz": 7.29}, "Ni2": {"Vzz_1e21_V_per_m2": -3.04, "asymmetry": 0.23, "isotope": "61Ni", "quadrupole_coupling_size_MHz": 11.9, "highest_NQR_line_MHz": 6.01}, "Zn1": {"Vzz_1e21_V_per_m2": -4.44, "asymmetry": 0.63, "Vzz_axis": "along b", "isotope": "67Zn", "quadrupole_coupling_size_MHz": 13.1, "highest_NQR_line_MHz": 3.68}, "Zn2": {"Vzz_1e21_V_per_m2": -3.58, "asymmetry": 0.39, "Vzz_axis": "along b", "isotope": "67Zn", "quadrupole_coupling_size_MHz": 10.6, "highest_NQR_line_MHz": 3.08}, "Zn3": {"Vzz_1e21_V_per_m2": -6.76, "asymmetry": 0.93, "Vzz_axis": "along b", "isotope": "67Zn", "quadrupole_coupling_size_MHz": 19.9, "highest_NQR_line_MHz": 5.34}, "Zn4": {"Vzz_1e21_V_per_m2": -7.05, "asymmetry": 0.6, "Vzz_axis": "at 34° to its shortest bond (to Ni)", "isotope": "67Zn", "quadrupole_coupling_size_MHz": 20.8, "highest_NQR_line_MHz": 5.88}, "Zn5": {"Vzz_1e21_V_per_m2": -5.59, "asymmetry": 0.07, "Vzz_axis": "at 41° to its shortest bond (to Ni)", "isotope": "67Zn", "quadrupole_coupling_size_MHz": 16.5, "highest_NQR_line_MHz": 4.94}}}, "structure": {"cell": {"a": 4.911, "b": 8.338, "c": 8.294}, "sites": [["Zr", "2a", 0, 0, 0], ["Ni", "2b", 0, 0.5, 0.3216], ["Ni", "8e", 0.2471, 0.246, 0.7933], ["Zn", "2a", 0, 0, 0.3561], ["Zn", "2a", 0, 0, 0.6732], ["Zn", "2b", 0, 0.5, 0.7632], ["Zn", "4d", 0, 0.2905, 0.5398], ["Zn", "4d", 0, 0.3435, 0.0493]], "relaxed_in": "r²SCAN", "starting_structure": "a calculated one from the Alexandria database"}, "ground_state": {"method": "r²SCAN", "program": "our DFT code", "energy_above_hull_meV_per_atom": 32, "magnetic_order": "none"}, "notes_on_the_results": {"notes": ["The gradient at Ni1 and Ni2 is less sure than the known error says. In our repeats of gradients over 0.3 × 10²¹ V/m² that passed our other checks, our DFT code's and VASP's sizes differed by over a quarter at 17 of 48 sites of Ni and 12 of 44 of Ir, against 4% of all others.", "At Zr, Ni1 and Ni2, a coarser mesh of k-points may change the gradient by up to a quarter, or by 0.04 × 10²¹ V/m² where it is small.", "Where the asymmetry is near 1, Vzz's sign and axis say little."]}, "run_times": {"this_property": ["Our DFT code, r²SCAN single point with electric field gradients, 2 runs (13 atoms): 37 s (500 k-points) and 43 s (1,215 k-points) on 16 vCPUs."]}}